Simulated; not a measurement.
{"formula": "CoSnO3", "space_group": "R-3", "property": "phonon spectrum", "method": {"name": "harmonic phonons by finite displacements in r²SCAN+U", "program": "The DFT code for the forces and phonopy 4.13 for the interpolation, with our own scripts for the force constants and sums", "known_error": "In our tests of r²SCAN on magnetic insulators, mostly with a U, the highest optical frequency at Γ, without any longitudinal shift, was typically 1% from the measured one and at worst 35% (17 crystals), and the entropy, which lacks the spins' part, up to 22% too low (4)."}, "notes": ["The force constants are from frozen waves at 4 distinct wavevectors, on a superlattice that is at least 10 Å across.", "The LO–TO splitting is from Born charges and ε∞ found by perturbation theory with PBEsol+U, on the crystal as relaxed in PBEsol+U, with a U of 3.32 eV on Co, so the longitudinal modes and the highest frequency are less sure than the rest.", "The sums over the modes are given whether or not the crystal survives to each temperature, and leave out anharmonicity, thermal expansion and the spins' part.", "An instability between the calculated wavevectors could be missed, as could a weak one to a uniform strain.", "The Debye temperature is that of a Debye spectrum with the same mean frequency, and can lie far from the usual one, which rests on the sound waves.", "The dispersion's lines are in the reciprocal axes of the conventional cell, and run from Γ up to the wave that doubles the primitive cell. A point with * is interpolated, which is least sure for the lowest branches, and can make a real mode imaginary. At ζ = 0 the longitudinal modes have their shift for that direction.", "Wavevectors q are in the reciprocal axes of the conventional cell.", "The values leave out spin–orbit coupling.", "The remaining notes are on the crystal's structure and ground state.", "In our tests on oxides, the gap in r²SCAN with a U missed measured ones by 0.5 eV on average, and was about as often too wide as too narrow.", "r²SCAN+U can choose the wrong magnetic order, or give one to a crystal that really has none."], "structure": {"cell": {"a": 5.306, "c": 14.064}, "sites": [["Co", "6c", 0, 0, 0.1398], ["Sn", "6c", 0, 0, 0.3518], ["O", "18f", 0.0079, 0.3046, 0.2517]], "relaxed_in": "r²SCAN+U (U = 2.3 eV on Co)", "starting_structure": "a calculated one from the Materials Project"}, "values": {"has_imaginary_modes": false, "highest_frequency_cm-1": 651, "optical_frequencies_at_gamma_cm-1": [139, 191, 201, 201, 203, 203, 217, 244, 244, 288, 288, 321, 321, 329, 383, 427, 427, 452, 452, 488, 522, 522, 544, 597, 614, 614, 631], "frequencies_at_zone_boundary_cm-1": {"q = (0, 0, 3/2)": [81, 81, 127, 143, 143, 147, 178, 232, 234, 234, 248, 248, 313, 313, 318, 318, 358, 395, 426, 426, 452, 452, 550, 557, 557, 584, 588, 588, 616, 651], "q = (0, 1/2, 1)": [96, 114, 128, 152, 153, 169, 175, 182, 203, 209, 249, 261, 298, 319, 323, 326, 346, 362, 424, 460, 475, 487, 508, 534, 555, 574, 582, 622, 622, 640], "q = (1/2, 0, 1/2)": [97, 104, 108, 138, 156, 158, 205, 206, 218, 226, 233, 265, 278, 284, 317, 329, 345, 398, 446, 448, 456, 475, 488, 517, 550, 560, 623, 624, 629, 640]}, "dispersion_cm-1": {"(ζ, 0, 0)": {"ζ = 0": [0, 0, 0, 139, 191, 201, 201, 203, 203, 217, 244, 244, 288, 288, 321, 329, 358, 383, 427, 427, 452, 488, 493, 522, 544, 597, 614, 614, 628, 631], "ζ = 3/4*": [83, 97, 124, 134, 157, 165, 186, 194, 213, 230, 254, 263, 295, 303, 317, 333, 346, 383, 433, 439, 463, 480, 522, 528, 555, 564, 603, 608, 625, 645], "ζ = 3/2": [96, 114, 128, 152, 153, 169, 175, 182, 203, 209, 249, 261, 298, 319, 323, 326, 346, 362, 424, 460, 475, 487, 508, 534, 555, 574, 582, 622, 622, 640]}, "(ζ, ζ, 0)": {"ζ = 0": [0, 0, 0, 139, 191, 201, 201, 203, 203, 217, 244, 244, 288, 288, 321, 329, 358, 383, 427, 427, 452, 488, 493, 522, 544, 597, 614, 614, 628, 631], "ζ = 1/3*": [105, 110, 116, 142, 147, 164, 177, 189, 213, 239, 244, 258, 290, 295, 316, 329, 341, 390, 437, 443, 470, 484, 507, 513, 547, 568, 609, 624, 628, 639], "ζ = 1/2": [96, 114, 128, 152, 153, 169, 175, 182, 203, 209, 249, 261, 298, 319, 323, 326, 346, 362, 424, 460, 475, 487, 508, 534, 555, 574, 582, 622, 622, 640]}, "(0, 0, ζ)": {"ζ = 0": [0, 0, 0, 139, 191, 201, 201, 203, 203, 244, 244, 263, 288, 288, 321, 321, 373, 383, 427, 427, 452, 452, 522, 522, 544, 580, 614, 614, 623, 631], "ζ = 3/4*": [53, 53, 99, 136, 166, 166, 181, 224, 224, 249, 249, 250, 295, 295, 324, 324, 364, 391, 427, 427, 454, 454, 534, 534, 548, 582, 605, 605, 617, 643], "ζ = 3/2": [81, 81, 127, 143, 143, 147, 178, 232, 234, 234, 248, 248, 313, 313, 318, 318, 358, 395, 426, 426, 452, 452, 550, 557, 557, 584, 588, 588, 616, 651]}}, "density_of_states": {"bin_width_cm-1": 40, "percent_of_modes": [0, 2, 7, 8, 9, 8, 7, 8, 8, 4, 4, 8, 6, 5, 5, 10, 2]}, "mean_frequency_cm-1": 351, "mean_frequency_by_element_cm-1": {"Co": 199, "Sn": 211, "O": 448}, "debye_temperature_of_the_mean_frequency_K": 673, "widest_gap_cm-1": 23, "branch_groups": [{"branches": 12, "range_cm-1": [0, 269], "kinetic_energy_percent": {"Co": 45, "Sn": 39, "O": 16}}, {"branches": 6, "range_cm-1": [276, 398], "kinetic_energy_percent": {"O": 78, "Sn": 14}}, {"branches": 12, "range_cm-1": [421, 651], "kinetic_energy_percent": {"O": 95}}], "zero_point_energy_meV_per_atom": 65.2, "vibrational_free_energy_meV_per_atom": {"50 K": 65, "100 K": 64, "200 K": 56, "298 K": 40, "600 K": -45, "1000 K": -213}, "vibrational_entropy_J_per_K_mol_atoms": {"50 K": 0.9, "100 K": 4.1, "200 K": 11.9, "298 K": 18.8, "600 K": 33.9, "1000 K": 46.1}, "isochoric_heat_capacity_J_per_K_mol_atoms": {"50 K": 2.4, "100 K": 7.5, "200 K": 15.2, "298 K": 19.3, "600 K": 23.2, "1000 K": 24.3}, "isochoric_specific_heat_at_298_K_J_per_g_K": 0.427, "mean_on_site_force_constant_N_per_m": {"Co": 157, "Sn": 423, "O": 207}, "rms_displacement_along_one_axis_at_298_K_Å": {"Co": 0.071, "Sn": 0.06, "O": 0.074}, "rms_displacement_along_one_axis_at_0_K_Å": {"Co": 0.04, "Sn": 0.03, "O": 0.053}, "rms_displacement_by_axis_at_298_K_Å": {"Co": {"c": 0.077, "perpendicular to c": 0.068}, "Sn": {"c": 0.066, "perpendicular to c": 0.057}, "O": {"c": 0.079, "perpendicular to c": 0.072}}}, "ground_state": {"method": "r²SCAN+U", "program": "dft", "energy_above_hull_meV_per_atom": 26, "magnetic_order": "antiferromagnetic"}, "notes_on_the_results": {"notes": ["The optical frequencies at Γ are without the shift of the longitudinal modes, which takes none above the highest.", "The zone's boundary is listed only where a wave doubles the cell. The softest mode there has 72% of its kinetic energy on Sn and 19% on O, and moves the atoms mostly perpendicular to c. Sn moves furthest.", "The forces are those of its calculated antiferromagnetic order at 0 K."]}, "run_times": {"this_property": ["r²SCAN+U single point, 48 runs (spin-polarised): from 13 s (20 atoms, 108 k-points) to 2.0 min (40 atoms, 54 k-points) on 16 vCPUs, summing to 34 min.", "PBEsol+U single point, 4 runs (20 atoms, spin-polarised): from 8 s to 10 s (both of those: 32 k-points, light settings) on 4 vCPUs (AMD EPYC), summing to 38 s.", "PBEsol+U single point (20 atoms, 196 k-points, spin-polarised): 11 s on 16 vCPUs (AMD EPYC).", "PBEsol+U search for the lowest filling of the orbitals, 2 runs (20 atoms, 16 k-points, spin-polarised, light settings): 3 to 26 s each on 4 vCPUs (AMD EPYC).", "PBEsol+U relaxation (20 atoms, 49 k-points, spin-polarised, 6 steps): 9 s on 16 vCPUs (AMD EPYC).", "PBEsol+U single point with band energies, 2 runs (20 atoms, 196 k-points, spin-polarised): 7 s (bands at 6 k-points) and 13 s (bands at 46 k-points) on 16 vCPUs (AMD EPYC).", "PBEsol+U DFPT permittivity and Born charges with their ground state (20 atoms, 108 k-points, 256-point k-mesh for the field's response in a reduced basis, spin-polarised): 4.5 min on 32 vCPUs (AMD EPYC).", "phonopy, phonon spectrum and thermal properties from given force constants (10 atoms): 5 s on 4 vCPUs (Intel Xeon).", "phonopy, phonon density of states from given force constants (10 atoms): 3 s on 4 vCPUs (Intel Xeon).", "phonopy, phonon dispersion from given force constants (10 atoms): 1 s on 4 vCPUs (Intel Xeon).", "Together these used 12 vCPU-hours."]}}